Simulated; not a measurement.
{"step": "Rh(EtCp)(CO)2* → Rh(CO)2* + (EtCp)*", "covered_by": "H*, 16 in the cell, or 10.2 a nm²", "abbreviations": {"EtCp": "ethylcyclopentadienyl, C7H9"}, "face": "Rh(111)", "about": "Part of a network of reactions for the thermal atomic layer deposition of Rh on itself. The slab was cut from the crystal at rev-vdW-DF2's lattice (a = 3.811 Å), and is 6.6 Å thick, with its lowest 50% of atoms held. In rev-vdW-DF2's tests of this slab with Cl, CO and an adatom, a finer k-mesh than the energies' moved an energy of adsorption by up to 0.01 eV (0.6%), a wider cell (where the site was the same) by 0.04 eV (2.1%), and more held layers by 0.06 eV (3.0%), where the percentages are of those energies' mean size. The clean slab has no moment in rev-vdW-DF2, but r²SCAN+rVV10 has a magnetic state that is 3 meV an atom lower, which isn't used.", "method": "Plane-wave PAW DFT in our DFT code. rev-vdW-DF2 made the structures and vibrations, from starts that learned potentials proposed, and r²SCAN+rVV10, optB88-vdW and RPBE are single points on those structures. optB88-vdW is close kin to rev-vdW-DF2, so their agreement shows little. RPBE has no dispersion, so it binds large fragments too weakly, to the slab and to each other. A star marks what is adsorbed. Energies are electronic, with no zero-point energy unless they say so. PET-MAD ran with D3 dispersion. The slab is Rh100, with its lowest 50 atoms held, in a cell of 1.57 nm² by 25 Å, with a dipole correction. Its k-mesh is 2×2 shifted for structures and 3×3 for energies, which are extrapolated from a Gaussian smearing of 0.2 eV. Each energy had a search for lower electronic states. rev-vdW-DF2's also tested for a magnet, and the other methods have spin only where it found one. In a bond or a structure the slab's atoms are marked (s) and the layer's (l), and z is from the slab's highest atom under the layer alone. Atoms count as bonded within 1.22 times the sum of their covalent radii plus 0.1 Å, and hollows of different stacking aren't told apart. Wavenumbers are with the slab held still, so by the reduced mass the stretch of a bond to one of its atoms is too low, by up to about half where that atom is much the lighter. The layer is held still too, so the stretch of a heavy atom's bond to one of its light atoms can be several times too low. The layer's copies are spectators, and whatever the equation names is added to them. Every structure has that same count, which stay whole on the slab but are arranged anew, and its energy is taken against the layer alone, as its own search arranged it, which needn't be the lowest way. What is added can squeeze the spectators into the rest of a small cell, which can cost more than on a wide face at this coverage. Only a metal atom that is added, bare or in a complex, may bond to spectators, and not if one of its ligands is their like. Any other bond to one counts as another species, and so as another step. Whether such a layer would form, or last at a process's temperature, isn't tested here. Each reactant and product is at its lowest found, in a cell of its own with the whole layer. But Rh(EtCp)(CO)2* was sought by landing the free molecule, so a lower form may lie behind a barrier. A path may pass through such a form, and the values still count from the given one.", "the_layer_alone_in_rev-vdW-DF2": {"copies_by_their_bonds": {"H to 3 Rh": 16}}, "search": "The learned potential PET-MAD began 64 scans, and refined the lowest. DFT tried 1 of its lowest paths, and a lower one may exist. Moves between sites, of the spectators too, are taken to be faster than the step.", "known_errors": ["Against 15 barriers of small molecules on Ru, Rh, Ir and NiAl, derived from measurements (three are those of functionals that match molecular beams, one of them RPBE), the mean absolute error was 0.41 eV (46% of the mean size) in rev-vdW-DF2, 0.50 (55%) in r²SCAN+rVV10, 0.35 (39%) in optB88-vdW and 0.16 (18%) in RPBE. On average rev-vdW-DF2 put the 7 from the gas 0.56 eV (77%) too low, the 5 splittings on the surface 0.29 eV (31%) too low and the 3 recombinations 0.28 eV (22%) too high. In rev-vdW-DF2, 29 differences between them of over 0.2 eV (0.87 on average) were 58% off, and 86% had the right sign. So rev-vdW-DF2 missed our pass mark (0.2 eV and 25%, with differences under 50% off and 85% right in sign). RPBE met it. Trends between faces are barely tested. No measured case had a halogen, a precursor or a large ligand, or was on Mo or a silicide.", "In all 26 whole reactions that were checked against tabulated enthalpies (of metal halides, carbonyls and RuO₄), all four methods put the way from the gaseous precursor to the film too far uphill, by a mean 1.6 to 1.9 eV a molecule (47% to 57% of the mean size). Their spread doesn't show this error, and how it's shared among the steps is unknown.", "That check is of clean faces. Among spectators only two values were checked, water's binding among O on Ru and CO's barrier to burning among O on Rh (with 0.44 of a layer, against the measured 0.5), and the mean absolute error was 0.18 eV (20% of the mean size) in rev-vdW-DF2, 0.33 (37%) in r²SCAN+rVV10, 0.18 (21%) in optB88-vdW and 0.27 (30%) in RPBE. These are too few for a pass.", "A lower arrangement may exist. A fragment that is no step's reactant has seldom had such a start.", "Of 161 random states and tops on covered faces, a search twice as long from another seed found one lower by over 0.1 eV for 29 (18%), by 1.12 eV at most, and only a higher one for 25. It found one for 1 of the 2 that had none.", "In 14 random cases with no spin in the narrower cells, VASP's r²SCAN+rVV10 gave the saddles' heights over their two ends within 0.008 eV of this program's on average (1.0% of their mean size), and 0.04 eV at worst."], "outcome": "The top is a saddle that was converged on DFT's forces, with a negative curvature along its mode. DFT relaxations from its two sides gave the structures before and after it. Those could stop at 0.05 eV/Å, so either may be a shelf and no true minimum. It's the highest point of a path of several stages, not all of which DFT followed. The reactants are still whole on both sides of this saddle, so it only changes how they're bound. A further search went on from there towards the products, and its top lies 0.36 eV lower in rev-vdW-DF2.", "top_above_the_reactants_eV": {"covered": {"rev-vdW-DF2": 0.78, "r²SCAN+rVV10": 0.79, "optB88-vdW": 0.75, "RPBE": 1.08, "range": "0.33 eV, 39% of their mean size (0.04 eV without RPBE)"}, "clean": {"rev-vdW-DF2": 0.33, "r²SCAN+rVV10": 0.23, "optB88-vdW": 0.37, "RPBE": 0.88}}, "top_above_the_free_molecule_eV": {"covered": {"rev-vdW-DF2": -2.33, "r²SCAN+rVV10": -2.84, "optB88-vdW": -2.39, "RPBE": -0.01, "range": "2.83 eV, 150% of their mean size (0.51 eV without RPBE)", "signs": "too near zero to tell"}, "clean": {"rev-vdW-DF2": -3.04, "r²SCAN+rVV10": -3.66, "optB88-vdW": -3.05, "RPBE": -0.48}}, "rise_of_the_top_from_the_clean_face_eV": {"rev-vdW-DF2": 0.71, "r²SCAN+rVV10": 0.83, "optB88-vdW": 0.65, "RPBE": 0.47, "range": "0.36 eV, 54% of their mean size (0.18 eV without RPBE)", "signs": "agree"}, "entrance": "PET-MAD pressed the molecule through the layer onto the slab and lifted it off in several ways, and DFT relaxed only the highest point of the lowest one or two, with the height of its centre held and springs that keep its bonds from stretching far, which can raise it. A point whose layer then moved by over 0.8 Å is passed over, so the easiest way in may be lower. It lay 3.0 Å from the slab, and at -0.48 eV against the free molecule in rev-vdW-DF2. So no clear barrier over the gas was seen, but the potential may hide one further in.", "rates": {"about": "By transition-state theory, at kT/h over the highest in free energy of the top and the two sides, with no tunnelling, diffusion or count of equivalent paths. Where two fragments meet, a constant is per site, and is to be multiplied by both coverages. The adsorbate's atoms vibrate harmonically on a rigid slab, with imaginary modes and those under 50 cm⁻¹ raised to that, which understates the entropy of what is loosely bound. They leave out the layer's own vibrations and the entropy of its arrangements. The products apart have no energy here, so no rise to them is counted.", "°C": [200, 300, 400], "forward": {"rev-vdW-DF2_zero_point_change_to_the_top_eV": -0.07, "rev-vdW-DF2_prefactor_over_the_top_at_300_°C_per_s": "1.6e+13", "log10_rate_constant_per_s": {"rev-vdW-DF2": [5.7, 7.0, 8.0], "r²SCAN+rVV10": [5.5, 6.9, 7.9], "optB88-vdW": [6.0, 7.3, 8.2], "RPBE": [2.4, 4.3, 5.7], "range": [3.6, 3.0, 2.5], "range_without_RPBE": [0.5, 0.4, 0.3]}}, "from_the_gas": {"about": "Of an ideal gas that is trapped at every collision, and then either leaves or takes this step, on 15 sites a nm². It assumes a free way to where the path begins, which may be a ready hole in the layer, so the real chance may be orders of magnitude lower.", "collisions_per_site_and_s_at_10_Pa": [5100.0, 4600.0, 4300.0], "log10_chance_per_collision_if_the_way_in_is_free": {"rev-vdW-DF2": [0.0, 0.0, 0.0], "r²SCAN+rVV10": [0.0, 0.0, 0.0], "optB88-vdW": [0.0, 0.0, 0.0], "RPBE": [-5.4, -5.3, -5.3], "range": [5.4, 5.3, 5.3], "range_without_RPBE": [0.0, 0.0, 0.0]}}}, "in_rev-vdW-DF2": {"apart": {"Rh(EtCp)(CO)2*": "Rh to 3 Rh; C to 1 Rh (×2)"}, "along_the_path": {"before": {"eV_against_the_top_on_the_structures_mesh": -0.08, "parting_Rh1–C10_Å": 2.21, "bonded": "Rh to 3 Rh; C to 1 Rh (×3)"}, "top": {"eV_against_the_top_on_the_structures_mesh": 0.0, "parting_Rh1–C10_Å": 2.23, "bonded": "Rh to 3 Rh; C to 1 Rh (×4)"}, "after": {"eV_against_the_top_on_the_structures_mesh": -0.42, "parting_Rh1–C10_Å": 2.41, "bonded": "Rh to 3 Rh; C to 1 Rh (×6)"}}, "at_the_top": {"bonds_to_the_slab_Å": {"Rh1–Rh(s)": [2.55, 2.61, 2.74], "C12–Rh(s)": [2.52], "C14–Rh(s)": [2.17], "C16–Rh(s)": [2.27], "C18–Rh(s)": [1.98]}, "own_bonds_Å": {"C2–C6": 1.54, "C6–C9": 1.5, "Rh1–C10": 2.23, "C9–C10": 1.44, "C10–C12": 1.45, "C12–C14": 1.43, "C9–C16": 1.43, "C14–C16": 1.47, "Rh1–C18": 2.0, "C18–O19": 1.18, "Rh1–C20": 1.88, "C20–O21": 1.16}, "bader_charge_e": -0.09, "bader_charges_e": {"Rh1": 0.33, "C2": 0.03, "C6": 0.06, "C9": -0.02, "C10": -0.13, "C12": -0.06, "C14": -0.08, "C16": -0.09, "C18": 0.84, "O19": -1.1, "C20": 0.93, "O21": -1.11}, "work_function_eV": {"the_layer_alone": 5.46, "with_it": 4.92}, "wavenumbers_cm-1": "19i 36 42 51 56 71 79 80 115 136 158 191 206 221 223 289 356 361 374 388 415 418 457 459 557 581 600 662 770 776 791 840 861 884 950 976 988 1020 1026 1042 1160 1180 1235 1282 1290 1325 1353 1361 1411 1425 1446 1453 1792 1968 2914 2922 2949 2976 3019 3023 3077 3086 3124", "to_the_nearest_spectators_Å": ["H15–H(l) 2.43", "H8–H(l) 2.43", "C16–H(l) 2.49"], "structure_Å": "Rh1 0.00 0.00 2.04; C2 -0.96 2.94 4.94; H3 -1.93 3.05 5.43; H4 -0.55 1.95 5.20; H5 -0.28 3.70 5.35; C6 -1.08 3.12 3.42; H7 -1.42 4.14 3.18; H8 -0.08 3.01 2.96; C9 -2.04 2.14 2.83; C10 -1.93 0.70 2.92; H11 -1.39 0.22 3.75; C12 -3.21 0.14 2.50; H13 -3.51 -0.88 2.70; C14 -4.11 1.21 2.21; H15 -5.17 1.19 2.47; C16 -3.33 2.46 2.31; H17 -3.81 3.41 2.56; C18 -0.06 -2.00 2.03; O19 -0.09 -2.80 2.90; C20 1.34 0.33 3.32; O21 2.24 0.56 4.01; Rh(s) 1.26 0.48 -0.12; Rh(s) -0.11 -1.88 0.05; Rh(s) -1.45 0.48 -0.08; Rh(s) -4.08 0.50 0.16; Rh(s) -2.79 2.77 0.13; H(l) -6.86 2.03 0.95; H(l) -0.11 4.34 0.93; H(l) -2.78 4.46 0.92"}}, "doubts": ["Some of these results are doubtful; see the notes after them."], "notes_on_the_results": {"doubts": ["On PET-MAD 13 of 112 starts of Rh(EtCp)(CO)2* on the clean face broke up, so it may split as it lands. Its state is only the lowest that stayed whole."]}, "run_times": ["a search for a fragment's layers with the learned potential PET-MAD (137 atoms): 1,607 s on 16 vCPUs (AMD EPYC).", "anneals by molecular dynamics, and relaxations with a learned potential, and not DFT (116 atoms): 69 s on one shared H100.", "relaxations with a learned potential, and not DFT (116 atoms): 1 s on one shared H100.", "rev-vdW-DF2 relaxation of a slab in our DFT code, 4 runs (116 atoms): 57 to 90 s each on 16 vCPUs (AMD EPYC).", "rev-vdW-DF2 single point on a slab in our DFT code, with a search for lower electronic states, 4 runs (116 to 137 atoms): 55 to 1,401 s each on 16 vCPUs (AMD EPYC, Intel Xeon).", "a search for a fragment's poses with the learned potential PET-MAD (121 atoms): 2,122 s on 16 vCPUs (AMD EPYC).", "a search for a step's saddles with the learned potential PET-MAD, 3 runs (121 to 137 atoms): 4,357 to 5,799 s each on 16 vCPUs (AMD EPYC).", "a search for a fragment's poses among spectators with the learned potential PET-MAD (137 atoms): 1,742 s on 16 vCPUs (Intel Xeon).", "rev-vdW-DF2 search for a saddle and its ends in our DFT code, with the learned potential PET-MAD choosing the steps, 2 runs (137 atoms): 1,502 to 3,666 s each on 16 vCPUs (AMD EPYC, Intel Xeon).", "r²SCAN+rVV10 single point on a slab in our DFT code, with a search for lower electronic states, 2 runs (116 to 137 atoms): 367 to 380 s each on 16 vCPUs (AMD EPYC).", "optB88-vdW single point on a slab in our DFT code, with a search for lower electronic states, 2 runs (116 to 137 atoms): 78 to 194 s each on 16 vCPUs (AMD EPYC, Intel Xeon).", "RPBE single point on a slab in our DFT code, with a search for lower electronic states, 2 runs (116 to 137 atoms): 70 to 85 s each on 16 vCPUs (AMD EPYC).", "rev-vdW-DF2 force constants of an adsorbate by finite differences in our DFT code, 4 runs (137 atoms): 1,088 to 3,035 s each on 16 vCPUs (AMD EPYC, Intel Xeon)."]}